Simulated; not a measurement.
{"formula": "Ca2LuRuO6", "space_group": "P2_1/c", "property": "surface energy and band edges", "of": {"face": "(0 1 0)", "termination": "O, with O at 0.15 Å and Ca at 0.91 Å beneath it as cut"}, "method": {"name": "r²SCAN on a slab, with HSE06 for the band edges that are marked so", "program": "dft", "known_error": "Magnets with a gap are untested, and on ten faces of other crystals ionisation energies were on average 0.8 eV too low in r²SCAN and 0.4 eV off in HSE06, and up to 1.7 and 1.1 too low."}, "notes": ["The slab was started in the crystal's magnetic order, and no other was tried at the face.", "The band edges are the crystal's own, and leave out the face's states in the gap.", "The moments are sizes, for each element's outermost atoms, however deep those lie. Each is within a sphere whose radius is about 0.4 of its atom's shortest bond, so a change in that bond at the face changes the value by that alone.", "The cut breaks 13.8 Ca–O (2.41 to 2.62 Å), 4.6 Lu–O (2.17 Å) and 4.6 Ru–O (1.96 Å) bonds per nm², for the two new faces together.", "The slab's atoms weren't shaken in DFT, so any distortion that orders the orbitals at the face may have been missed. In our tests with a U on six faces whose ions have a choice of orbitals, shaking lowered two surface energies, by 12 and 23%.", "The slab is bare and stoichiometric. A learned potential (PET-OMat) chose its cut and starting positions, from which r²SCAN relaxed it, with its middle held. A reconstruction may have been missed.", "The remaining notes are on the crystal's structure and ground state.", "r²SCAN can choose the wrong magnetic order, or give one to a crystal that really has none."], "caution": "The crystal's structure or ground state is in some doubt; see the notes after the results.", "values": {"surface_energy_J_per_m2": 1.43, "ionisation_energy_eV": 5.78, "electron_affinity_eV": 4.62, "ionisation_energy_hse06_eV": 6.76, "electron_affinity_hse06_eV": 4.31, "gap_at_face_eV": 0.88, "filled_surface_states_above_valence_top_eV": 0.28, "tensile_surface_stress_averaged_over_directions_N_per_m": 0.3, "outer_atoms_move_out_from_slab_middle_A": {"O": -0.33}, "moment_within_spheres_of_topmost_atoms_μB": {"Ru": 1.37}, "their_moment_within_spheres_in_the_crystal_μB": {"Ru": 1.59}}, "structure": {"cell": {"a": 5.507, "b": 5.71, "c": 9.599, "beta": 124.59}, "sites": [["Ca", "4e", 0.2649, 0.056, 0.7494], ["Lu", "2a", 0, 0, 0], ["Ru", "2d", 0.5, 0, 0.5], ["O", "4e", 0.1609, 0.0386, 0.2651], ["O", "4e", 0.2659, 0.6888, 0.0523], ["O", "4e", 0.3746, 0.2156, 0.0578]], "relaxed_in": "r²SCAN", "starting_structure": "a calculated one from the Open Quantum Materials Database", "slab": {"atoms": 60, "thickness_A": 17.1, "surface_cell": {"a": 5.51, "b": 7.9, "gamma": 90.4}}}, "ground_state": {"method": "r²SCAN", "program": "dft", "energy_above_hull_meV_per_atom": 0, "magnetic_order": "antiferromagnetic"}, "notes_on_the_results": {"notes": ["The remaining notes are on the crystal's structure and ground state.", "Learned potentials relaxed some other structures of this formula and put them higher, and DFT didn't calculate them, so one may still be lower.", "Without a U, the gap in r²SCAN of a compound with moments on an open d shell can be several times too narrow.", "The ground state leaves out spin–orbit coupling, which is strong on Ru, and can change or remove the moments, and with them the order and any gap."]}, "run_times": {"this_property": ["The learned potential PET-OMat, first guess at the structure, which DFT may not use (20 atoms): 13 s on 4 vCPUs (AMD EPYC).", "The learned potential PET-OMat, screening and relaxations of candidate slabs, 3 runs (at most 96 atoms): from 97 s (1 face) to 6.1 min (14 faces) on 16 vCPUs, summing to 9.6 min.", "r²SCAN single point, 14 runs (spin-polarised): from 10 s (20 atoms, 60 k-points) to 2.7 min (60 atoms, 30 k-points, cell with vacuum) on 16 vCPUs (AMD EPYC), summing to 12 min.", "r²SCAN relaxation in a fixed cell, 6 runs (spin-polarised, cell with vacuum): from 58 s (40 atoms, 9 k-points, 7 steps) to 2.3 min (60 atoms, 9 k-points, 7 steps) on 16 vCPUs, summing to 8.8 min.", "r²SCAN single point with band energies, 4 runs (spin-polarised): from 10 s (20 atoms, 36 k-points, bands at 1 k-point) to 4.6 min (60 atoms, 30 k-points, bands at 38 k-points, cell with vacuum) on 16 vCPUs (AMD EPYC), summing to 12 min.", "HSE06 single point with band energies (20 atoms, 36 k-points, bands at 6 k-points, spin-polarised): 65 s on 16 vCPUs (AMD EPYC).", "HSE06 single point, 3 runs (40 atoms, spin-polarised, cell with vacuum): from 2.0 min (6 k-points) to 2.7 min (9 k-points) on 16 vCPUs (AMD EPYC), summing to 7.0 min.", "Together these used 13 vCPU-hours.", "These runs were for 3 cuts of its faces together."]}}